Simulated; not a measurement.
{"film": "amorphous InGaZnO₄", "defect": "one added H", "series": "Added H atoms in amorphous InGaZnO₄, from site to site", "method": "Plane-wave PAW DFT in our DFT code, at the one k-point (¼, ¼, ¼) and at the film's own fixed lattice. r²SCAN found the structures, with the middle of a smooth cutoff at 330 eV in the searches and then at 540 eV. HSE06, DD-PBE0 and HISS are single points at those structures, at 510 eV. DD-PBE0 has 1/ε∞ = 0.276 of exact exchange, by the film's calculated ε∞, and HISS is a double range-separated hybrid. An even number of electrons was relaxed without spin, and then tested for a lower magnetic state in r²SCAN, but in the hybrids only at saddles with a narrow gap. \"HSE06, relaxed\" is no single point, but has each structure converged again in HSE06. At each charge DFT relaxed starting structures about the site, and for a full shell that stayed there a learned potential proposed more. The lowest form at the site was taken, which needn't be the lowest in the cell. Where hops were searched, it then settled, step by step, into any lower minimum that it reaches with its electrons kept, either over less than 0.2 eV or, if that minimum is no hop away, by a way no higher than its lowest hop. Values are for the settled form unless they say otherwise. H was searched throughout one sphere, of radius 3.5 Å about an O, so its forms lie at different places. At +1 it's a hydroxyl. At −1 it was searched as H⁻ on metal, and separately as a hydroxyl beside two electrons that metals trap within 4.2 Å of the H, and a level takes the lower of those in each method unless it says otherwise. That second search mostly began by drawing two metals together as the O between them made way. It had no learned potential, hops or settling, so how fast its form arises is unknown, and charge 0 wasn't started from it. A formation energy has the Fermi level at the conduction edge, counts O from ½O₂ and H from ½H₂ at rest, and has Kumagai and Oba's correction for a charge's images. A level (q/q′) is the Fermi level at which those charges tie. Levels are counted from the same method's conduction edge in the perfect cell, with its atoms at rest, so a negative one is in the gap and a positive one in the band. That edge is at Γ, from a 2×2×2 mesh. Electrons that spread over more than a quarter of the atoms are the band's, and give no value. Atoms' shares and charges, lengths and harmonic wavenumbers are r²SCAN's. A free energy adds the ideal gas and three modes for each atom that comes or goes, and no other change in the film's vibrations or edges. To see whether the glass itself had relaxed, each full shell's form was undone, with any missing O put back in the best of up to 25 holes. A form one hop away wasn't, and may include such a gain. It's the end of one of the lowest few hops, and others may end lower. In, Ga and Zn count as bonded to O within 2.65, 2.35 and 2.5 Å, and to H within 2.45, 2.2 and 2.25. A bond to O is broken or made if it passes that by 0.15 Å on both sides. Coordinates are in Å from the O, the vacant site, the H or the middle of two H.", "film's_making": "The film is modelled by 8 cubic, periodic and stoichiometric cells of 168 atoms, with no surface and no hydrogen of their own. A learned potential cooled each from a melt, at 10 K/ps from 1,900 to 700 K, at no pressure. r²SCAN relaxed the cells to zero pressure, though a cube keeps a shear stress of about 1 GPa, and aged them: it put a vacancy (neutral, and +2) or a proton at each O, or a hydride beside each metal atom, relaxed, undid that and relaxed again, and kept any form that was over 0.04 eV lower with no O–O or metal–metal bond. A wider search can still find lower ones. A sputtered or ALD film isn't made so, and its structure may differ.", "known_errors": "At 34 sites r²SCAN's search was repeated with twice the effort and another seed. Of their 60 forms, 49 kept their energy within 0.05 eV. Seven came out lower, by up to 0.4 eV (about 30% of r²SCAN's gap), and four higher, by up to 0.75. Forms in five compositions were relaxed again in cells eight times as large, in r²SCAN at the lower cutoff and with no new search. Some bare vacancies then gave their electrons to the band, and fell by 0.4 to 1.5 eV (30% of r²SCAN's gap or more), so the small cell can hold forms that a film wouldn't. They were all three neutral ones whose filled level lay within 0.3 eV of the conduction edge, three of 13 from there to 0.7, and seven of nine at +1 within 0.6, but none of 13 deeper forms. With electrons kept at the defect, 39 levels moved by 0.05 eV (root mean square; 4% of that gap), and 81 formation energies by 0.06, but 20 others, in which more than five atoms move over 0.5 Å, by 0.18 (15%). At the same structures, 16 r²SCAN levels differed in VASP by 0.04 eV, and 40 formation energies by 0.07 (root mean squares; 3 and 5% of the gap). From each method's conduction edge, 29 levels lay on average 0.57 eV higher in r²SCAN than in the RPA with G₀W₀'s edge, and 0.40 higher in HSE06 (19 and 14% of G₀W₀'s gap). DD-PBE0's and HISS's differed from the RPA's by 2 and 5% of it (root mean squares), though their gaps are 17% wider. Those tests were made before the hydroxyl was searched at −1. With about twice the starts its energy stayed within 0.05 eV at 17 of 24 sites, fell at six, by up to 0.3 eV (about 25% of r²SCAN's gap), and rose at one, by 0.4. A site then also starts from the whole cell's other minima, which lowered about one in eight, by a median of 0.3 eV and up to 1.2. Others may be missed by as much. In cells eight times as large, 20 forms with two electrons trapped beside one H were relaxed again too. Five of the nine whose filled level lay over r²SCAN's conduction edge or within 0.3 eV of it gave them to the band, but none of 11 deeper ones. With their electrons kept, their levels moved by 0.05 eV (root mean square; 3% of r²SCAN's gap). With the hydroxyl, 13 r²SCAN levels differed in VASP by 0.02 eV (2% of the gap), and 11 lay on average 0.57 eV over the RPA's, HSE06's 0.36 over, DD-PBE0's 0.04 under and HISS's 0.06 over (19, 12, 1 and 2% of G₀W₀'s gap). The correction for images puts its whole charge at the H, which by a model of two point charges lowers its level by about 0.02 eV.", "lab_check": "We found no measured thermodynamic level or formation energy of this defect in an amorphous film, so those and their trends with composition are unchecked. r²SCAN and HSE06 make H a shallow donor in crystalline ZnO, In₂O₃ and β-Ga₂O₃, as H or muonium is observed to be, while DD-PBE0 and HISS put its (+1/−1) level 0.3 eV under β-Ga₂O₃'s conduction edge. In dense amorphous InGaZnO₄ each method makes the lowest H⁺ stabler than the lowest H⁻ up to the conduction edge, in all eight cells, and in HSE06 no neutral atom was stable at any of 58 sites, as measured carriers and muons imply. A hydroxyl beside two trapped electrons, which was searched after that check, is stabler than the cell's lowest H⁺ at the edge in one of them in DD-PBE0 and HISS, and in none in r²SCAN or HSE06. With no bar set, H⁻'s filled level there (at the 50 or so sites where it stood out from the valence band) was on average 27% shallower in HSE06 than a measured state that grows with H but may be OH's, and 3 to 6% deeper in HISS and DD-PBE0. Five of hydrogen's harmonic wavenumbers in crystalline ZnO and In₂O₃ were 5.3% from measured ones in r²SCAN (root mean square, with the stretches' anharmonicity taken out), which just misses our bar of 5%. HSE06's gap of amorphous InGaZnO₄ is 21% under measured ones, and DD-PBE0's and HISS's are 8 to 9% over.", "cell": {"atoms": "In24 Ga24 Zn24 O96", "side_Å": 12.75, "film's_density_g/cm³": 5.84}, "site": "cell 6, site 149, an O that was chosen at random, apart from its cell's others", "cell's_gap_eV": {"r²SCAN": 1.39, "HSE06": 2.47, "DD-PBE0": 3.43, "HISS": 3.43, "HSE06, relaxed": 2.52}, "calculated_static_permittivity_in_the_correction": 13.1, "charges": [{"charge": "+1", "starting_structures": "57, of which 12 went to another place or bonding", "hydrogen_is": "a hydroxyl", "hydrogen": [{"nearest_O_Å": 0.983, "next_O_Å": 1.7, "between_those_O_Å": 2.66, "nearest_O's_metals": "Zn at 1.96 Å (4 O), Zn at 2.14 Å (5 O), Ga at 2.30 Å (6 O)", "Bader_charge_e": 0.61}], "from_the_chosen_site_Å": 2.87, "film's_change": {"furthest_move": "Ga by 1.08 Å", "move_over_0.5_Å": "1 Ga and 1 O", "bonds_broken": "1 Ga–O", "bonds_made": "1 Ga–O"}, "atoms_within_3.5_Å_xyz": "H 0.00 0.00 0.00; O 0.25 0.74 -0.59; O -0.68 -1.03 1.17; Ga 0.39 -0.27 2.46; Zn 1.59 0.22 -1.93; Zn 0.62 2.53 0.51; O 0.26 1.53 2.27; Ga -1.67 1.88 -1.12; O -2.69 0.04 -0.99; O -2.08 1.90 0.87; Ga -1.37 -2.61 0.46; In -2.78 -0.14 1.17; In -1.53 -0.86 -2.50; O 0.57 -1.20 -2.89; O -1.31 -2.62 -1.36; O 2.16 -0.79 2.41; O -1.34 1.26 -2.90; O -0.49 3.32 -0.98", "H's_wavenumbers_cm⁻¹": [3324, 1033, 962], "formation_energy_eV": {"r²SCAN": -1.12, "HSE06": -0.96, "DD-PBE0": -0.58, "HISS": -0.63, "HSE06, relaxed": -0.94}, "of_which_the_images'_correction_in_r²SCAN_eV": 0.11, "to_add_for_a_free_energy_eV": {"for its H, against 0.05 bar of H₂": {"100 °C": 0.45}}}, {"charge": "0", "searched_without": "any start from the hydroxyl beside trapped electrons, which with one electron may be a form too, and the lowest", "starting_structures": "2, of which 1 trapped their charge elsewhere in the film and 1 gave electrons to the conduction band", "no_form": "r²SCAN found none here, and the hybrids weren't tried."}, {"charge": "−1", "searched_as": "H⁻ on metal", "starting_structures": "45, of which 15 went to another place or bonding and 11 gave electrons to the conduction band", "hydrogen_is": "H on metal", "hydrogen": [{"nearest_O_Å": 2.388, "its_metals": "Ga at 1.57 Å (4 O)", "Bader_charge_e": -0.44}], "from_the_chosen_site_Å": 3.68, "film's_change": {"furthest_move": "O by 0.61 Å", "move_over_0.5_Å": "1 O", "bonds_broken": "1 Ga–O", "bonds_made": "1 In–O"}, "atoms_within_3.5_Å_xyz": "H 0.00 0.00 0.00; Ga -1.20 -0.56 0.85; O 2.04 0.84 -0.92; In -0.14 1.41 -2.04; O -2.15 0.54 -1.28; O -0.94 0.90 2.25; O 0.12 -0.65 -2.56; O -0.20 -1.89 1.90; O -1.53 -2.21 -0.20; In 1.97 -1.15 -1.64; O 0.01 2.91 -0.54; In 0.13 2.61 1.60; Ga 0.04 -3.16 0.35; In -1.85 -1.51 -2.13; O 1.72 -2.70 -0.25; Zn 0.04 -0.44 3.21; O -2.99 -0.34 1.38", "H's_wavenumbers_cm⁻¹": [1862, 807, 714], "highest_filled_Kohn–Sham_level_with_over_8%_on_H,_where_near_or_over_the_valence_edge_eV": {"r²SCAN": -1.18, "HSE06": -2.13, "DD-PBE0": -3.05, "HISS": -2.98, "HSE06, relaxed": -2.16}, "formation_energy_eV": {"r²SCAN": 1.23, "HSE06": 1.04, "DD-PBE0": 0.62, "HISS": 0.57, "HSE06, relaxed": 1.01}, "of_which_the_images'_correction_in_r²SCAN_eV": 0.12, "to_add_for_a_free_energy_eV": {"for its H, against 0.05 bar of H₂": {"100 °C": 0.33, "250 °C": 0.45}}}, {"charge": "−1", "searched_as": "a hydroxyl beside two trapped electrons", "starting_structures": "98, of which 56 gave electrons to the conduction band, 14 went to another place or bonding and 3 trapped their charge elsewhere in the film", "hydrogen_is": "a hydroxyl", "hydrogen": [{"nearest_O_Å": 0.983, "next_O_Å": 1.71, "between_those_O_Å": 2.68, "nearest_O's_metals": "Zn at 1.97 Å (4 O), Zn at 2.15 Å (5 O), Ga at 2.18 Å (6 O)", "Bader_charge_e": 0.61}], "trapped_electrons": {"of_the_highest_filled_level": "In with 4 O has 19% (and gains 0.60 e), Zn with 3 O has 19% (and gains 0.42 e)", "closest_of_those_metals": "In–Zn at 2.55 Å, against 3.03 in the perfect film"}, "from_the_chosen_site_Å": 2.82, "film's_change": {"furthest_move": "O by 1.68 Å", "move_over_0.5_Å": "2 O and 1 Ga", "bonds_broken": "1 In–O, 1 Ga–O and 1 Zn–O", "bonds_made": "2 In–O, 3 Ga–O and 1 Zn–O"}, "atoms_within_3.5_Å_xyz": "H 0.00 0.00 0.00; O 0.27 0.76 -0.56; O -0.60 -1.06 1.20; Zn 1.64 0.18 -1.85; Ga 0.48 -0.32 2.49; Ga -1.56 1.84 -1.05; Zn 0.68 2.52 0.61; O -2.54 0.02 -0.98; O 0.34 1.49 2.34; O -2.00 1.85 0.96; In -2.70 -0.19 1.21; Ga -1.31 -2.64 0.46; O 0.63 -1.20 -2.79; O -1.25 -2.67 -1.34; In -1.64 -1.02 -2.65; O 2.26 -0.80 2.40; O -0.41 3.32 -0.86", "H's_wavenumbers_cm⁻¹": [3320, 1050, 967], "trapped_electrons'_Kohn–Sham_level_eV": {"r²SCAN": -0.27, "HSE06": -0.85, "DD-PBE0": -1.69, "HISS": -1.37, "HSE06, relaxed": -0.92}, "formation_energy_eV": {"r²SCAN": 0.83, "HSE06": 0.69, "DD-PBE0": 0.32, "HISS": 0.59, "HSE06, relaxed": 0.65}, "of_which_the_images'_correction_in_r²SCAN_eV": 0.05, "to_add_for_a_free_energy_eV": {"for its H, against 0.05 bar of H₂": {"100 °C": 0.45}}, "relaxed_at_+1,_in_r²SCAN_at_the_lower_cutoff": {"over_the_form_given_at_+1_eV": 0.0, "film's_furthest_atom_from_its_first_place_Å": 1.08}}], "level_(+1/−1)_from_the_conduction_edge_eV": {"r²SCAN": 0.98, "HSE06": 0.83, "DD-PBE0": 0.45, "HISS": 0.6, "HSE06, relaxed": 0.8}, "that_level_with_each_form_at_−1_eV": {"searched as H⁻ on metal": {"r²SCAN": 1.18, "HSE06": 1.0, "DD-PBE0": 0.6, "HISS": 0.6, "HSE06, relaxed": 0.97}, "searched as a hydroxyl beside two trapped electrons": {"r²SCAN": 0.98, "HSE06": 0.83, "DD-PBE0": 0.45, "HISS": 0.61, "HSE06, relaxed": 0.8}}, "stable_charge_at_the_conduction_edge,_before_any_hop": {"r²SCAN": "+1", "HSE06": "+1", "DD-PBE0": "+1", "HISS": "+1", "HSE06, relaxed": "+1"}, "those_methods_agree_on_it": true, "notes": ["At charge +1, the film doesn't go back once the defect is undone, but in r²SCAN stays 0.33 eV over where it began.", "In the first form at −1, it settled outside the places or the bonding that were searched, and the values are for where it went.", "In the second form at −1, in r²SCAN, the highest filled level lies over the conduction edge or within 0.3 eV of it, so in a larger cell the band may take its electrons.", "In the second form at −1, the film doesn't go back once the defect is undone, but in r²SCAN stays 0.33 eV over where it began."], "note_on_the_runs": "A run of rough relaxations has up to four, with the time of all and the steps of the longest.", "run_times": ["rough r²SCAN relaxations of a search, in our DFT code, 30 runs (168 to 169 atoms): 59 to 841 s each on 8 vCPUs (AMD EPYC, Intel Xeon).", "rough r²SCAN relaxations of a search, in our DFT code, 30 runs (168 to 169 atoms): 53 to 2,597 s each on 4 vCPUs (AMD EPYC, Intel Xeon).", "relaxations with a learned potential, and not DFT, 2 runs (169 atoms): 4 to 8 s each on one shared H100.", "r²SCAN relaxation and single point, in our DFT code, 5 runs (168 to 169 atoms): 211 to 373 s each on 8 vCPUs (AMD EPYC, Intel Xeon).", "single points in HSE06, DD-PBE0, HISS, with the search for lower states, in our DFT code, 3 runs (168 to 169 atoms): 39 to 58 s each on one H200.", "HSE06 relaxation and single point, in our DFT code, 3 runs (168 to 169 atoms): 20 to 24 s each on one H200.", "r²SCAN force constants by finite differences, in our DFT code, 3 runs (169 atoms): 226 to 754 s each on 8 vCPUs (AMD EPYC, Intel Xeon).", "the molecule H₂ in each method, in our DFT code (2 atoms): 114 s on 8 vCPUs (AMD EPYC).", "single points in HSE06, DD-PBE0, HISS, with the search for lower states, in our DFT code (169 atoms): 67 s on one H100.", "HSE06 relaxation and single point, in our DFT code (169 atoms): 30 s on one H100.", "r²SCAN relaxation and single point, in our DFT code (168 atoms): 17 s on one H100.", "single points in r²SCAN, HSE06, DD-PBE0, HISS, with the search for lower states, in our DFT code (168 atoms): 146 s on one H100.", "single points in HSE06, with the search for lower states, in our DFT code (168 atoms): 40 s on one H100."]}